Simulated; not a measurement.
{"series": "Core levels of the methoxysilanes, as free molecules", "what_changes": "the number of methoxy groups", "about": "These values are gathered from the members' own records, and the series may have further members that aren't given here. A pair of members is compared in the methods that have both. The methods disagree on it if two put it in opposite orders, each by more than any stated margin, and it's otherwise too close to tell if one is within that margin. Signs are counted likewise. A percentage is null where the mean size is within the margin. Agreement between methods doesn't show that they're right.", "quantities": [{"quantity": "Si 2p3/2 binding energy from the vacuum level, in eV", "methods_and_checks": ["Plane-wave PAW DFT in VASP 6.6.1, as the difference of total energies with and without a core hole, corrected on a surface for the hole's periodic images. Each functional takes the same structure, which r²SCAN+rVV10 in our DFT code relaxed, mostly from a learned potential's proposal. Each element's binding energies are tied to one measured line, so the functionals' agreement on their size shows little, and it's their changes between members that test them. The runs have a frozen core, and on our test molecules r²SCAN's 2p shifts of Al, Si, P and S were on average 6 to 7% larger than all-electron PySCF's, by up to 0.6 eV, and some metals' were off by as large a share or more. A small shift whose initial- and final-state parts nearly cancel can be off by a larger one. A member with unlike atoms of an element gives the sort that its note names. Unless the quantity names an element, that atom can be of another element from one member to the next, as the one that binds comes first. Outside metals each face has its own zero, its vacuum level, so a change of binding energy between faces includes that of their potentials, and spectra wouldn't show it as it stands. Members can differ in their site and coverage, and their own records have the known errors."], "members": [{"member": "SiMe4", "note": "2p3/2 of Si bonded to 4 C", "r²SCAN": 105.7, "HSE06": 105.72, "RPBE": 105.65, "PBEsol": 105.74}, {"member": "SiMe3(OMe)", "note": "2p3/2 of Si bonded to O and 3 C", "r²SCAN": 106.32, "HSE06": 106.34, "RPBE": 106.23, "PBEsol": 106.31}, {"member": "SiMe2(OMe)2", "note": "2p3/2 of Si bonded to 2 O and 2 C", "r²SCAN": 106.82, "HSE06": 106.85, "RPBE": 106.7, "PBEsol": 106.76}, {"member": "SiMe(OMe)3", "note": "2p3/2 of Si bonded to 3 O and C", "r²SCAN": 107.31, "HSE06": 107.34, "RPBE": 107.15, "PBEsol": 107.2}, {"member": "Si(OMe)4", "note": "2p3/2 of Si bonded to 4 O", "r²SCAN": 107.75, "HSE06": 107.79, "RPBE": 107.56, "PBEsol": 107.6}], "agreement": {"margin": 0.1, "all methods": {"on_each_member's_sign": {"agree": 5, "disagree": 0}, "on_each_pair's_order": {"agree": 10, "disagree": 0}}, "HSE06 against r²SCAN": {"on_each_member's_sign": {"agree": 5, "disagree": 0}, "on_each_pair's_order": {"agree": 10, "disagree": 0}, "mean_difference": 0.028, "mean_absolute_difference_as_percent_of_the_mean_size": 0.0, "mean_absolute_difference_in_changes_between_members_as_percent_of_their_mean_size": 1.0}, "RPBE against r²SCAN": {"on_each_member's_sign": {"agree": 5, "disagree": 0}, "on_each_pair's_order": {"agree": 10, "disagree": 0}, "mean_difference": -0.122, "mean_absolute_difference_as_percent_of_the_mean_size": 0.1, "mean_absolute_difference_in_changes_between_members_as_percent_of_their_mean_size": 6.9}, "PBEsol against r²SCAN": {"on_each_member's_sign": {"agree": 5, "disagree": 0}, "on_each_pair's_order": {"agree": 10, "disagree": 0}, "mean_difference": -0.058, "mean_absolute_difference_as_percent_of_the_mean_size": 0.1, "mean_absolute_difference_in_changes_between_members_as_percent_of_their_mean_size": 9.4}}}, {"quantity": "C 1s binding energy from the vacuum level, in eV", "methods_and_checks": ["Plane-wave PAW DFT in VASP 6.6.1, as the difference of total energies with and without a core hole, corrected on a surface for the hole's periodic images. Each functional takes the same structure, which r²SCAN+rVV10 in our DFT code relaxed, mostly from a learned potential's proposal. Each element's binding energies are tied to one measured line, so the functionals' agreement on their size shows little, and it's their changes between members that test them. The runs have a frozen core, and on our test molecules r²SCAN's 2p shifts of Al, Si, P and S were on average 6 to 7% larger than all-electron PySCF's, by up to 0.6 eV, and some metals' were off by as large a share or more. A small shift whose initial- and final-state parts nearly cancel can be off by a larger one. A member with unlike atoms of an element gives the sort that its note names. Unless the quantity names an element, that atom can be of another element from one member to the next, as the one that binds comes first. Outside metals each face has its own zero, its vacuum level, so a change of binding energy between faces includes that of their potentials, and spectra wouldn't show it as it stands. Members can differ in their site and coverage, and their own records have the known errors."], "members": [{"member": "SiMe4", "note": "1s of C bonded to 3 H and Si", "r²SCAN": 289.74, "HSE06": 289.75, "RPBE": 289.72, "PBEsol": 289.8}, {"member": "SiMe3(OMe)", "note": "1s of C bonded to 3 H and Si", "r²SCAN": 289.83, "HSE06": 289.85, "RPBE": 289.8, "PBEsol": 289.88}, {"member": "SiMe2(OMe)2", "note": "1s of C bonded to 3 H and Si", "r²SCAN": 289.92, "HSE06": 289.94, "RPBE": 289.89, "PBEsol": 289.98}, {"member": "SiMe(OMe)3", "note": "1s of C bonded to 3 H and Si", "r²SCAN": 290.05, "HSE06": 290.08, "RPBE": 290.02, "PBEsol": 290.12}, {"member": "Si(OMe)4", "note": "1s of C bonded to 3 H and O", "r²SCAN": 292.24, "HSE06": 292.26, "RPBE": 292.13, "PBEsol": 292.19}], "agreement": {"margin": 0.1, "all methods": {"on_each_member's_sign": {"agree": 5, "disagree": 0}, "on_each_pair's_order": {"agree": 8, "disagree": 0, "too_close_to_tell": 2}}, "HSE06 against r²SCAN": {"on_each_member's_sign": {"agree": 5, "disagree": 0}, "on_each_pair's_order": {"agree": 8, "disagree": 0, "too_close_to_tell": 2}, "mean_difference": 0.02, "mean_absolute_difference_as_percent_of_the_mean_size": 0.0, "mean_absolute_difference_in_changes_between_members_as_percent_of_their_mean_size": 0.8}, "RPBE against r²SCAN": {"on_each_member's_sign": {"agree": 5, "disagree": 0}, "on_each_pair's_order": {"agree": 8, "disagree": 0, "too_close_to_tell": 2}, "mean_difference": -0.044, "mean_absolute_difference_as_percent_of_the_mean_size": 0.0, "mean_absolute_difference_in_changes_between_members_as_percent_of_their_mean_size": 3.4}, "PBEsol against r²SCAN": {"on_each_member's_sign": {"agree": 5, "disagree": 0}, "on_each_pair's_order": {"agree": 8, "disagree": 0, "too_close_to_tell": 2}, "mean_difference": 0.038, "mean_absolute_difference_as_percent_of_the_mean_size": 0.0, "mean_absolute_difference_in_changes_between_members_as_percent_of_their_mean_size": 4.8}}}, {"quantity": "O 1s binding energy from the vacuum level, in eV", "methods_and_checks": ["Plane-wave PAW DFT in VASP 6.6.1, as the difference of total energies with and without a core hole, corrected on a surface for the hole's periodic images. Each functional takes the same structure, which r²SCAN+rVV10 in our DFT code relaxed, mostly from a learned potential's proposal. Each element's binding energies are tied to one measured line, so the functionals' agreement on their size shows little, and it's their changes between members that test them. The runs have a frozen core, and on our test molecules r²SCAN's 2p shifts of Al, Si, P and S were on average 6 to 7% larger than all-electron PySCF's, by up to 0.6 eV, and some metals' were off by as large a share or more. A small shift whose initial- and final-state parts nearly cancel can be off by a larger one. A member with unlike atoms of an element gives the sort that its note names. Unless the quantity names an element, that atom can be of another element from one member to the next, as the one that binds comes first. Outside metals each face has its own zero, its vacuum level, so a change of binding energy between faces includes that of their potentials, and spectra wouldn't show it as it stands. Members can differ in their site and coverage, and their own records have the known errors."], "members": [{"member": "SiMe3(OMe)", "note": "1s of O bonded to C and Si", "r²SCAN": 537.58, "HSE06": 537.55, "RPBE": 537.5, "PBEsol": 537.68}, {"member": "SiMe2(OMe)2", "note": "1s of O bonded to C and Si", "r²SCAN": 537.7, "HSE06": 537.68, "RPBE": 537.6, "PBEsol": 537.8}, {"member": "SiMe(OMe)3", "note": "1s of O bonded to C and Si", "r²SCAN": 537.84, "HSE06": 537.82, "RPBE": 537.74, "PBEsol": 537.95}, {"member": "Si(OMe)4", "note": "1s of O bonded to C and Si", "r²SCAN": 538.0, "HSE06": 537.98, "RPBE": 537.89, "PBEsol": 538.11}], "agreement": {"margin": 0.1, "all methods": {"on_each_member's_sign": {"agree": 4, "disagree": 0}, "on_each_pair's_order": {"agree": 5, "disagree": 0, "too_close_to_tell": 1}}, "HSE06 against r²SCAN": {"on_each_member's_sign": {"agree": 4, "disagree": 0}, "on_each_pair's_order": {"agree": 6, "disagree": 0}, "mean_difference": -0.0225, "mean_absolute_difference_as_percent_of_the_mean_size": 0.0, "mean_absolute_difference_in_changes_between_members_as_percent_of_their_mean_size": 2.1}, "RPBE against r²SCAN": {"on_each_member's_sign": {"agree": 4, "disagree": 0}, "on_each_pair's_order": {"agree": 5, "disagree": 0, "too_close_to_tell": 1}, "mean_difference": -0.0975, "mean_absolute_difference_as_percent_of_the_mean_size": 0.0, "mean_absolute_difference_in_changes_between_members_as_percent_of_their_mean_size": 6.4}, "PBEsol against r²SCAN": {"on_each_member's_sign": {"agree": 4, "disagree": 0}, "on_each_pair's_order": {"agree": 6, "disagree": 0}, "mean_difference": 0.105, "mean_absolute_difference_as_percent_of_the_mean_size": 0.0, "mean_absolute_difference_in_changes_between_members_as_percent_of_their_mean_size": 2.9}}}]}